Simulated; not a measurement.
{"formula": "Ti3InN", "space_group": "Pm-3m", "property": "dilute substitutional solute", "of": {"solute": "Ca"}, "method": {"name": "r²SCAN supercell, relaxed in a fixed cell and corrected for its strain", "program": "dft", "known_error": "In pure non-magnetic metals, plain r²SCAN missed 22 measured heats of solution by 0.13 eV on average and up to 0.5, 32 changes of volume by 0.6 Å³ and up to 3.8, with transition metals' the worst, and 18 bindings with a vacancy by 0.07 eV and up to 0.2, and all three heats at saturation were 0.3 to 0.7 eV too high; no compound was checked; no magnet was checked in this functional."}, "notes": ["One atom of Ca took the place of one of Ti or In or N in an antiferromagnetic supercell of 60 atoms that repeats every 9.5 Å, and the atoms were relaxed in the fixed cell. Each of four unlike sites was calculated.", "The remaining notes are on the crystal's structure and ground state.", "A real form can lie above another if it is made at high pressure or temperature. DFT can also misrank two forms, as r²SCAN puts rutile above anatase, and hcp Co above bcc."], "caution": "Some of these results are doubtful; see the notes after them.", "structure": {"cell": {"a": 4.194}, "sites": [["Ti", "3c", 0, 0.5, 0.5], ["In", "1a", 0, 0, 0], ["N", "1b", 0.5, 0.5, 0.5]], "relaxed_in": "r²SCAN", "starting_structure": "a calculated one from the Materials Project"}, "values": {"replaces": "Ti", "heat_of_solution_from_its_element_eV": 0.92, "chemical_potential_of_the_replaced_atom_for_that_heat_from_its_element_eV": -0.16, "heat_of_solution_at_saturation_eV": 1.76, "change_of_volume_Å3_per_solute_atom": 9.9}, "ground_state": {"method": "r²SCAN", "program": "dft", "energy_above_hull_meV_per_atom": 28, "magnetic_order": "antiferromagnetic"}, "notes_on_the_results": {"notes": ["Its heat of solution on Ti is 0.92 eV, counted from fcc Ca (space group Fm-3m). By these energies the host lies above a mixture of other phases, and so can't grow in equilibrium. The conditions that those would set stand in for its growth, with a chemical potential, counted from the element at 0 K, of −0.16 eV for Ti. The heat would be 1.30 eV on Ti, 2.75 eV on In and 6.48 eV on N. At saturation the heat on Ti is 1.76 eV, with chemical potentials, counted from the elements at 0 K, of −0.85 eV for Ca and −0.16 eV for Ti, in equilibrium with solid Ti₂N from the Materials Project, solid Ti₆In₂N (structure by analogy), solid Ti₂InN from the Materials Project and solid CaIn₂ from the Materials Project. That heat depends on how stable solid Ti₆In₂N really is, for which only a predicted structure was used. The higher the heat at saturation, the less dissolves. The host lies 25 meV per atom above its competing phases of other formulas, and is taken as level with them for the chemical potentials, which is a convention: setting them by the host and some of those phases could move a heat by many times that much.", "With the Ca on Ti, relaxing moves the nearest atoms: 2 N by 0.16 Å outwards. The Ca ends 0.03 Å off the site, and as nearest neighbours has 2 N at 2.28 Å. By the cell's stress and the host's bulk modulus, each atom of Ca would swell the crystal by 9.9 Å³, or 67% of a mean atom's volume. For the fixed cell's strain, 0.03 eV has been taken off its energy there. For a large misfit, larger cells changed the heats by up to 0.2 eV in our three tests, and may change them by more. The Ca has next to no moment.", "On Ti the Ca would change the volume by +10.5 Å³, and has 2 N at 2.21 Å. On In it would change the volume by +5.1 Å³, and has 12 Ti at 3.02 to 3.12 Å. On N it would change the volume by +23.8 Å³, ends 1.41 Å off the site, and has 3 Ti at 2.29 to 2.33 Å and 1 In at 2.65 Å.", "No site between the atoms was calculated. Each cell was relaxed again after the Ca had been pushed 0.3 Å off its place, so that no symmetry could hold it. That lowered the cell's energy by 2.14 eV for the lone Ca on N, and the results above are for that form. A lower form may still have been missed. Zero-point motion and the entropy of vibrations are left out.", "The remaining notes are on the crystal's structure and ground state.", "The crystal lies 28 meV per atom above another structure of this formula, one from OQMD in space group Cmcm.", "DFT often gives a metal weak moments that the real one lacks, so this one's may not be real.", "In its magnetic order, a distortion strains the crystal by up to 2.8% and shifts atoms by up to 0.02 Å, which is averaged out in the structure that is given."]}, "run_times": {"this_property": ["Choice of a supercell: 3 s on 16 vCPUs (AMD EPYC).", "r²SCAN single point (10 atoms, 960 k-points, spin-polarised): 79 s on 16 vCPUs (AMD EPYC).", "r²SCAN single point, 6 runs (spin-polarised): from 74 s (10 atoms, 960 k-points) to 13 min (60 atoms, 160 k-points) on 16 vCPUs (AMD EPYC), summing to 40 min.", "r²SCAN single point (60 atoms, 160 k-points, spin-polarised): 7.7 min on 32 vCPUs (AMD EPYC).", "r²SCAN relaxation in a fixed cell, 13 runs (60 atoms, 3×3×3 k-mesh, spin-polarised): from 2.0 min (5 steps) to 11 min (10 steps) on 16 vCPUs (AMD EPYC), summing to 52 min.", "Together these used 29 vCPU-hours.", "Its runs, timed or not, include those on the perfect crystal, but not any shared ones behind its elements' energies and its competing phases."]}}